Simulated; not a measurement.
{"formula": "YSc2In9", "space_group": "P4/mmm", "property": "plasma frequency and Fermi velocity", "method": {"name": "r²SCAN", "program": "The DFT code and BoltzTraP2 26.3.1", "known_error": "In our tests on 28 metals, its plasma frequencies missed the measured ones by 13% in the median and were mostly too high, most of all in the magnets Fe and FeSn, at 1.7 and 2.6 times the measured."}, "notes": ["BoltzTraP2 interpolated the bands from 3388 irreducible k-points. The sums over the Fermi surface are at 300 K, without spin–orbit coupling. The plasma frequency is Drude's, unscreened. All electrons are taken to have one mean free path λ, which isn't calculated. Correlations that make electrons heavier are left out."], "values": {"plasma_frequency_eV": 5.71, "rms_fermi_velocity_1e5_m_per_s": 7.68, "resistivity_times_mean_free_path_1e-16_ohm_m2": 12.7, "lowest_plasma_frequency_eV": 5.69, "highest_plasma_frequency_eV": 5.76, "resistivity_times_mean_free_path_along_best_axis_1e-16_ohm_m2": 12.7, "resistivity_times_mean_free_path_along_worst_axis_1e-16_ohm_m2": 12.7}, "structure": {"cell": {"a": 4.534, "c": 13.617}, "sites": [["Y", "1a", 0, 0, 0], ["Sc", "2g", 0, 0, 0.3368], ["In", "1c", 0.5, 0.5, 0], ["In", "2e", 0, 0.5, 0.5], ["In", "2h", 0.5, 0.5, 0.3356], ["In", "4i", 0, 0.5, 0.1734]], "relaxed_in": "r²SCAN", "starting_structure": "a calculated one from the Alexandria database"}, "ground_state": {"method": "r²SCAN", "program": "dft", "energy_above_hull_meV_per_atom": 2, "magnetic_order": "none"}, "notes_on_the_results": {"notes": ["The plasma frequency is 5.69 eV in the ab plane and 5.76 along c, with a root mean square of 5.71. On their own k-mesh, these sums have 0.49 states per eV and atom at the Fermi level."]}, "run_times": {"this_property": ["r²SCAN single point with band energies (12 atoms, 144 k-points, bands at 40 k-points): 22 s on 4 vCPUs (AMD EPYC).", "r²SCAN single point with band energies, 11 runs (12 atoms, 144 k-points): from 11 s (bands at 84 k-points) to 64 s (bands at 1,694 k-points) on 16 vCPUs (AMD EPYC), summing to 6.1 min.", "BoltzTraP2, band interpolation and Boltzmann transport, 5 runs (12 atoms, 7 bands): from 9 s (40 irreducible k-points) to 21 s (1,265 irreducible k-points) on 4 vCPUs (Intel Xeon), summing to 65 s.", "BoltzTraP2, band interpolation and Boltzmann transport (12 atoms, 7 bands, 3,388 irreducible k-points): 64 s on 32 vCPUs (AMD EPYC).", "Together these used 2.3 vCPU-hours."]}}